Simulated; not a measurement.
{"formula": "NpPuBr5", "space_group": "P2_1/m", "property": "Mössbauer parameters", "of": {"nucleus": "237Np"}, "method": {"name": "r²SCAN+rVV10", "program": "dft", "known_error": "In our tests its isomer shifts missed 6 measured ones by 6 mm/s on average, of a range of 92."}, "notes": ["The parameters are for atoms at rest. They are calculated with harder PAW data than usual. Velocities are for the γ ray of 59.54 keV. The coupling is eQVzz, for the ground level's tabulated quadrupole moment Q of +3886 mb (Stone, IAEA, INDC(NDS)-0833, 2021).", "The isomer shift is against NpAl₂, from the density at the nucleus by a straight line that is fitted to the measured shifts of 6 sites. So few sites, of which only one is in a metal, make the known error itself unsure. The one of Np(VI) was missed by 16 mm/s when it was left out of the fit. We haven't compared this nucleus's calculated couplings with measured ones.", "Spin–orbit coupling is left out, which can move the gradients at and beside Np and Pu. In our tests it moved some heavy elements' by next to nothing, and Bi's in Bi₂Se₃ by over half.", "The gradients are those of the magnetic state, whose order, uneven filling of the orbitals or slight distortion can give a site a gradient or an asymmetry that the structure's symmetry forbids.", "The remaining notes are on the crystal's structure and ground state.", "A partly filled 5f shell has several states in r²SCAN, and a calculation can end in one that is up to 0.1 eV per atom above the lowest, with another gap and another ranking of the magnetic orders.", "The ground state's moments on neptunium and plutonium are the spins alone, without the orbital moments that spin–orbit coupling brings. The real moments on neptunium and plutonium, and their order, may be quite different, or they may vanish.", "r²SCAN puts the filled 5f levels of neptunium and plutonium too high and the empty ones too low, so the real gap may be much wider than r²SCAN's, as it was by 1.5 to 2 eV in our tests of three dioxides.", "The ground state's two gaps alone don't show whether spin–orbit coupling has inverted the bands.", "r²SCAN+rVV10 can choose the wrong magnetic order, or give one to a crystal that really has none."], "caution": "The crystal's structure or ground state is in some doubt; see the notes after the results.", "structure": {"cell": {"a": 7.839, "b": 4.098, "c": 13.45, "beta": 89.16}, "sites": [["Np", "2e", 0.0709, 0.25, 0.1577], ["Pu", "2e", 0.5683, 0.25, 0.6558], ["Br", "2e", 0.1716, 0.25, 0.7748], ["Br", "2e", 0.1476, 0.25, 0.3725], ["Br", "2e", 0.4464, 0.25, 0.1781], ["Br", "2e", 0.6624, 0.25, 0.4326], ["Br", "2e", 0.8064, 0.25, 0.9895]], "relaxed_in": "r²SCAN+rVV10", "starting_structure": "a calculated one from the Alexandria database"}, "values": {"sites": {"Np": {"isomer_shift_mm_per_s": 33, "quadrupole_coupling_mm_per_s": null}}}, "ground_state": {"method": "r²SCAN+rVV10", "program": "dft", "energy_above_hull_meV_per_atom": 4, "magnetic_order": "ferromagnetic", "kind_of_order_is_decided_in_this_method": false}, "notes_on_the_results": {"notes": ["At Np the calculation gives a quadrupole coupling eQVzz of −25.41 mm/s, from Vzz = −13.0 at 46° to its shortest bond (to Br) and η = 0.60, with Vzz in 10²¹ V/m².", "No quadrupole coupling is given as a value, since the f shell may be partly filled, and this calculation can't be relied on for which of its orbitals are filled.", "No hyperfine field is given, since at Np it usually comes mostly from the 5f electrons' orbital moment, which needs spin–orbit coupling.", "The remaining notes are on the crystal's structure and ground state.", "The crystal's strongest bonds, judged by their lengths, formed layers before its relaxation, and now form a three-dimensional network.", "The magnetic order is undecided, since the runs disagree on how the lowest states rank.", "The magnetic order is in doubt, since the runs that ranked the orders may have filled the orbitals differently.", "An earlier run with moments ended about 38 meV per atom below the ground state that is given, in a state of the electrons that the final runs didn't find again. So the crystal's energy is probably too high by about that, and the differences between its magnetic orders are in doubt."]}, "run_times": {"this_property": ["r²SCAN+rVV10 single point with electric field gradients (14 atoms, 100 k-points, spin-polarised, 800 eV cutoff): 2.8 min on 16 vCPUs (AMD EPYC)."]}}